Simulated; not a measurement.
{"formula": "TaCo2Pd", "space_group": "P4/mmm", "property": "magnetocrystalline anisotropy and orbital moments", "method": {"name": "r²SCAN with spin–orbit coupling, in the projected form, by second variation, summed by tetrahedra, without the spins' canting", "program": "dft", "known_error": "On 20 ferromagnetic metals in our tests, given their measured structures and orders, it had the measured easy direction for 16 and the anisotropy constant within a factor of two for 10, but another order can reverse its sign. r²SCAN has no unique form for spins that can tilt. On 60 random magnets with small cells, in the DFT code but with smearing, older PAW data and coarser k-meshes, the spin–orbit part in its multicollinear form, which we trust less, differed from the projected form's by a median of 21%, and had the other sign for 6."}, "notes": ["With so heavy an element, second variation can be a third off a self-consistent result.", "The anisotropy is for 0 K, and includes the dipolar energy. We haven't tested the orbital moments against measurements.", "The remaining notes are on the crystal's structure and ground state.", "r²SCAN puts the magnetic metals Cr, Fe and Co too low in energy beside many of their compounds, so one that has been made can seem unstable, most of all where that element is among its competing phases.", "r²SCAN can give a metal moments that are too large, or that the real one lacks, and can choose the wrong order."], "structure": {"cell": {"a": 3.807, "c": 3.58}, "sites": [["Ta", "1a", 0, 0, 0], ["Co", "2e", 0, 0.5, 0.5], ["Pd", "1c", 0.5, 0.5, 0]], "relaxed_in": "r²SCAN", "starting_structure": "a calculated one from the Alexandria database"}, "values": {"anisotropy_constant_MJ_per_m3": 0.34, "anisotropy_energy_meV_per_magnetic_atom": 0.055, "easy_axis": "c", "direction_is_clear_of_the_k_point_error": true, "spin_magnetisation_T": 0.2, "orbital_moments_μB": {"spins along c": {"Ta": -0.017, "Co": 0.032}, "spins along a": {"Ta": -0.016, "Co": 0.036}}}, "ground_state": {"method": "r²SCAN", "program": "dft", "energy_above_hull_meV_per_atom": 87, "magnetic_order": "ferromagnetic"}, "notes_on_the_results": {"notes": ["Spin–orbit coupling is added to the collinear state by second variation. In r²SCAN the spin moments within atomic spheres are Ta −0.30, Co 0.79 μB. The magnetic atoms are taken to be those of Co.", "The easy axis is c. Spins at right angles to it, along a, cost 0.055 meV per magnetic atom more, so K = 0.341 MJ/m³, to within about 0.060 from the k-points and how they are summed.", "In meV per magnetic atom, the energy along a less that along c is made of +0.071 from spin–orbit coupling in second variation with smearing, −0.011 from removing the smearing and −0.005 from the dipolar fields between the atoms (without a sample's shape). Half the change in each element's spin–orbit energy is Ta +0.125, Co −0.045, Pd −0.001. That splits what two elements cause together equally between them, and would add up to the first part if second order were exact.", "Orbital moments are means over a site's atoms, projected on orthogonalised (Löwdin) atomic orbitals, in second variation, and positive where parallel to the atom's spin.", "The anisotropy field 2|K|/M would be 4.3 T and the hardness 3.27, but no field, magnetic hardness or energy product is given as a value where μ₀M is under 0.2 T.", "The dipolar part is summed over the spin density of the run without spin–orbit coupling. It leaves out each atom's field on itself, taking an atom to be all the points that lie nearest to it.", "In its projected form, r²SCAN sees the spin density only along the direction that is being tested, so a tilt of the spins away from that direction has no exchange field. Symmetry lets the spins cant when they lie along some of these directions. The projected form leaves out the energy of that canting, which can exceed the whole anisotropy, and reverse its sign.", "The finest k-mesh has 18,522 points. The directions' energies are summed on it by tetrahedra, which have no smearing but converge more slowly with the k-mesh. The density, the spin and orbital moments and the elements' shares have a Gaussian smearing of 0.1 eV. The PAW data and the cutoff, of 561 eV, are the defaults of the DFT code."]}, "run_times": {"this_property": ["r²SCAN single point (4 atoms, 686 k-points, spin-polarised): 16 s on 4 vCPUs (Intel Xeon).", "NumPy and SciPy, dipolar sum over the spin density: 1 s on 4 vCPUs (Intel Xeon).", "r²SCAN single point with force-theorem magnetic anisotropy, continued from the converged state, 2 runs (4 atoms, 686 k-points, spin-polarised): 1.7 min (5,488-point k-mesh for the non-self-consistent bands) and 4.2 min (18,522-point k-mesh for the non-self-consistent bands) on 4 vCPUs (Intel Xeon).", "Together these used 25 vCPU-minutes."]}}